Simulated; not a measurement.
{"reaction": "Hf(NMe2)4 + HF → HfF(NMe2)3 + HNMe2", "what": "Exchange of NMe2 in tetrakis(dimethylamido)hafnium (TDMAH) with HF, in the gas", "ligands": {"NMe2": "dimethylamido"}, "about": "Each species is calculated as one uncharged molecule in vacuum, in its lowest form found, whatever its form in a real solid, liquid or vapour. Molecules are chosen to fill series, and some have never been made.", "series": ["Exchange of NMe2 in M(NMe2)4 with HF, in the gas", "Exchange of X in HfX4 with HF, in the gas", "Exchange of NMe2 in Hf(NMe2)4 with a co-reactant, in the gas"], "method": {"program": "The DFT code, in Gaussian basis sets, with all electrons and scalar relativity (X2C).", "structures": "Shapes, conformers and spins were searched with the learned potential OrbMol-v2. The lowest few of each spin were then relaxed in PBE0-D3(BJ), which also gave the harmonic vibrations. That used x2c-TZVPPall on C and H, and the energies' basis on other atoms.", "energies": "Single points on those structures, each with a search for lower electronic states, in x2c-TZVPPall (quadruple zeta from K on) with added diffuse functions, and with no counterpoise correction. Open shells are unrestricted, and so is a singlet where that lowers it. Each species has the spin that is lowest in ωB97M-V, which is the main method. ωB97M(2) is a double hybrid.", "CCSD(T)": "On restricted Hartree–Fock orbitals, in x2c-TZVPPall, plus MP2's change on going to x2c-QZVPPall with added diffuse functions. Hf to Hg instead have cc-pwCVTZ-PP and cc-pwCVQZ-PP, with core potentials. The valence is correlated, with any shells just under it, and the rest is frozen. It isn't extrapolated to a complete basis.", "thermal_terms": "An ideal gas at 1 bar, of rigid rotors with PBE0-D3(BJ)'s unscaled harmonic vibrations. The entropy of modes under about 100 cm⁻¹ is damped by Grimme's formula. Only one conformer counts, so entropies and free energies of floppy molecules are rough. All the methods share these terms, and the spin–orbit shift.", "charges_and_bond_orders": "Intrinsic charges and spin populations come from the DFT code's own form of intrinsic atomic orbitals, and bond orders are Wiberg–Mayer indices in similar orbitals.", "spin_orbit_coupling": "Its shift is that of self-consistent two-component PBE0, in a triple-zeta basis with spin–orbit core potentials on heavy atoms. A light degenerate radical has its first-order lowering instead, and a free F, Cl or Br atom has its hydride's shift plus that lowering (an atom's from the DFT code's built-in PBE atom)."}, "check_against_measurements": "This reaction counts as unchecked, as the check had too few cases like it. On 30 measured exchange enthalpies (nearly all the mean, per ligand, of replacing all of a centre's halides, methyls or hydrides with HF or water), ωB97M-V is off by a mean of 5 kJ/mol (11%), and passes the marks that were set beforehand.", "check_of_the_search": "Of 139 random reactions that were searched again, with 2.5 times the effort and other random starts, 0 of 263 species and 2 of 32 saddles came out over 4 kJ/mol lower. The largest fall in a barrier was 41 kJ/mol (13%). The reaction enthalpies moved by a mean of 0.1 kJ/mol (0.04%). That leaves out 1 whose repeat hadn't ended.", "products_less_reactants": {"enthalpy_at_298_K_kJ_per_mol": {"ωB97M-V": -117.0, "PBE0-D3(BJ)": -112.5, "r²SCAN-D4": -122.2, "ωB97M(2)": -112.8, "CCSD(T)": -114.2}, "agreement": "The 5 values agree on its sign. They span 10 kJ/mol, or 8% of ωB97M-V's.", "its_parts_kJ_per_mol": {"ωB97M-V electronic energy": -124.0, "spin–orbit shift": 0.4, "PBE0-D3(BJ) zero-point energy": 11.8, "heating to 298 K": -5.2}, "PBE0-D3(BJ)_entropy_at_298_K_J_per_mol_K": 23, "ωB97M-V_Gibbs_energy_at_1_bar_kJ_per_mol": {"298 K": -124, "500 K": -130, "700 K": -135}, "D3(BJ)_dispersion's_part_of_PBE0's_value_kJ_per_mol": 14.7}, "barrier": {"path": "One step, in the reactant's spin, in which one molecule of the co-reactant binds to the centre, and passes a hydrogen to the leaving ligand's donor atom. No other mechanism was searched, and one may be faster. Any complex of the two reactants isn't calculated here. Where a Lewis acid meets a base such as NH3 or H2O, the barrier from their complex can be higher by 100 kJ/mol or more.", "no_result": "In 32 tries the learned potential OrbMol-v2 found no saddle point that joins these reactants and products. That doesn't show that there is none."}, "species": [{"species": "Hf(NMe2)4", "name": "tetrakis(dimethylamido)hafnium (TDMAH)", "formula": "C8H24HfN4", "spin": "singlet", "starts_relaxed": {"by the learned potential": 32, "by DFT, until clearly higher": 2}, "in_PBE0-D3(BJ)": {"bonds_to_the_centre": [{"ligand": "NMe2", "count": 4, "distances_Å": {"Hf–N": 2.037}, "bond_order": 0.95, "relaxed_force_constant_N_per_m": 295, "ligand's_intrinsic_charge_e": -0.35}], "angles_degrees": {"N–Hf–N": [109, 110]}, "centre's_charge_e": {"intrinsic": 1.38, "Bader": 2.45}, "dipole_moment_D": 0.01, "highest_filled_level_eV": -5.77, "orbital_gap_eV": 5.47, "zero_point_energy_kJ_per_mol": 851.6, "entropy_at_298_K_J_per_mol_K": 632, "strongest_harmonic_infrared_bands_[cm⁻¹,km/mol]": [[989, 544], [1214, 177], [1290, 211], [2962, 997], [2994, 418]], "atoms_Å": "Hf 0.000 0.000 0.000; C -2.978 0.730 -0.700; N -1.653 0.371 -1.131; C -1.562 0.243 -2.564; H -3.298 1.694 -1.122; H -3.725 -0.018 -1.006; H -3.022 0.812 0.388; H -2.258 -0.514 -2.956; H -0.553 -0.059 -2.868; H -1.789 1.190 -3.077; C 2.290 -1.946 -0.928; N 0.897 -1.706 -0.658; C 0.079 -2.859 -0.944; H 2.461 -2.215 -1.982; H 2.885 -1.056 -0.715; H 2.688 -2.770 -0.318; H -0.980 -2.644 -0.759; H 0.353 -3.722 -0.319; H 0.166 -3.176 -1.994; C 2.376 1.677 0.791; N 1.301 1.558 -0.163; C 1.300 2.635 -1.117; H 2.343 0.863 1.524; H 2.324 2.622 1.354; H 3.363 1.642 0.306; H 0.472 2.526 -1.822; H 1.192 3.615 -0.628; H 2.233 2.668 -1.699; C -0.897 0.944 2.714; N -0.543 -0.226 1.950; C -0.604 -1.430 2.736; H -0.818 1.850 2.104; H -1.929 0.893 3.092; H -0.238 1.082 3.585; H -0.325 -2.298 2.136; H 0.078 -1.389 3.599; H -1.614 -1.607 3.134"}}, {"species": "HF", "name": "hydrogen fluoride", "formula": "HF", "smiles": "F", "spin": "singlet"}, {"species": "HfF(NMe2)3", "name": "tris(dimethylamido)fluorohafnium", "formula": "C6H18FHfN3", "spin": "singlet", "starts_relaxed": {"by the learned potential": 32, "by DFT, until clearly higher": 1}, "in_PBE0-D3(BJ)": {"bonds_to_the_centre": [{"ligand": "F", "count": 1, "distances_Å": {"Hf–F": 1.934}, "bond_order": 0.74, "relaxed_force_constant_N_per_m": 345, "ligand's_intrinsic_charge_e": -0.55}, {"ligand": "NMe2", "count": 3, "distances_Å": {"Hf–N": 2.02}, "bond_order": 0.99, "relaxed_force_constant_N_per_m": 316, "ligand's_intrinsic_charge_e": -0.32}], "angles_degrees": {"F–Hf–N": [111], "N–Hf–N": [108]}, "centre's_charge_e": {"intrinsic": 1.49, "Bader": 2.51}, "dipole_moment_D": 1.97, "highest_filled_level_eV": -6.16, "orbital_gap_eV": 5.82, "zero_point_energy_kJ_per_mol": 645.1, "entropy_at_298_K_J_per_mol_K": 557, "strongest_harmonic_infrared_bands_[cm⁻¹,km/mol]": [[988, 374], [1213, 132], [1295, 156], [2972, 628], [3008, 250]], "atoms_Å": "Hf 0.000 0.000 0.000; F -1.298 0.844 -1.160; C 0.442 -3.124 0.082; N -0.398 -1.966 0.236; C -1.764 -2.312 0.557; H 0.486 -3.718 1.006; H 1.461 -2.826 -0.171; H 0.076 -3.790 -0.713; H -2.223 -2.939 -0.219; H -1.834 -2.856 1.510; H -2.387 -1.414 0.654; C 0.069 2.287 1.877; N 0.005 0.844 1.835; C -0.094 0.257 3.146; H -0.817 2.725 2.357; H 0.954 2.640 2.426; H 0.128 2.709 0.867; H -0.151 -0.830 3.074; H -0.985 0.610 3.684; H 0.778 0.507 3.767; C 3.092 0.629 -0.150; N 1.870 0.157 -0.747; C 2.037 -0.207 -2.136; H 3.877 -0.142 -0.172; H 3.490 1.509 -0.676; H 2.926 0.905 0.892; H 2.386 0.639 -2.745; H 2.761 -1.025 -2.259; H 1.091 -0.548 -2.572"}}, {"species": "HNMe2", "name": "dimethylamine", "formula": "C2H7N", "smiles": "CNC", "spin": "singlet"}], "run_times": ["search over shapes, conformers and spins, with the learned potential OrbMol-v2, 4 runs (2 to 37 atoms): 10 to 566 s each on 4 vCPUs (AMD EPYC).", "PBE0-D3(BJ) relaxations and vibrations, in the DFT code, 2 runs (29 to 37 atoms): 212 to 608 s each on 16 vCPUs (AMD EPYC).", "single points in four functionals, with PBE0's charges and bond orders, in the DFT code, 2 runs (29 to 37 atoms): 120 to 178 s each on 16 vCPUs (AMD EPYC).", "PBE0-D3(BJ) relaxations and vibrations, in the DFT code, 2 runs (2 to 10 atoms): 4 to 17 s each on 4 vCPUs (AMD EPYC).", "single points in four functionals, with PBE0's charges and bond orders, in the DFT code, 2 runs (2 to 10 atoms): 9 to 28 s each on 4 vCPUs (AMD EPYC).", "PBE0 single points without and with spin–orbit coupling, in the DFT code (37 atoms): 15 s on 16 vCPUs (AMD EPYC).", "CCSD(T) in a triple-zeta basis, and MP2 in a quadruple-zeta one, in the DFT code (37 atoms): 112 s on one H100.", "PBE0 single points without and with spin–orbit coupling, in the DFT code, 2 runs (2 to 10 atoms): 3 to 4 s each on 4 vCPUs (AMD EPYC).", "CCSD(T) in a triple-zeta basis, and MP2 in a quadruple-zeta one, in the DFT code (2 atoms): 3 s on 4 vCPUs (AMD EPYC).", "PBE0 single points without and with spin–orbit coupling, in the DFT code (29 atoms): 22 s on 8 vCPUs (AMD EPYC).", "CCSD(T) in a triple-zeta basis, and MP2 in a quadruple-zeta one, in the DFT code (29 atoms): 61 s on one H200.", "CCSD(T) in a triple-zeta basis, and MP2 in a quadruple-zeta one, in the DFT code (10 atoms): 11 s on 8 vCPUs (AMD EPYC).", "search for the saddle point, with the learned potential OrbMol-v2 (39 atoms): 2,375 s on 4 vCPUs (AMD EPYC)."]}